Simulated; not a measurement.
{"formula": "Cs3Cu2I5", "space_group": "Pnma", "property": "relaxed structure and ground state", "method": {"name": "vdW-DF3-opt2", "program": "VASP 6.6.1", "in_general": "The crystal is relaxed with density functional theory in VASP, a plane-wave PAW code, using vdW-DF3-opt2, a nonlocal van der Waals functional, with spin. DFT starts from a learned potential's guess (PET-MAD or PET-OMat) where that lies near the starting structure, and from the starting structure too where the guess goes far. A few collinear magnetic orders are tried wherever a moment survives, and the relaxation keeps the starting symmetry unless such an order lowers it. All this is at 0 K, for perfectly ordered crystals, without zero-point energy, spin–orbit coupling or a Hubbard U. VASP gives the energies, forces and stresses, and our own optimiser moves the atoms and the cell, with the stress corrected for the finite cutoff.", "caveats": ["Spin–orbit coupling, which is left out, may narrow this gap. In our tests on 207 iodides, pooled over methods from PBE and r²SCAN to hybrids and G₀W₀, it took 0.2 eV off the gap in the median, and up to 0.5."]}, "structure": {"cell": {"a": 10.057, "b": 11.536, "c": 14.108}, "sites": [["Cs", "4c", 0.0864, 0.25, 0.0505], ["Cs", "8d", 0.0523, 0.511, 0.322], ["Cu", "4c", 0.211, 0.25, 0.4521], ["Cu", "4c", 0.24, 0.25, 0.6266], ["I", "4c", 0.1588, 0.25, 0.7951], ["I", "4c", 0.2976, 0.25, 0.2814], ["I", "4c", 0.4598, 0.25, 0.011], ["I", "8d", 0.1938, 0.5569, 0.0492]], "relaxed_in": "vdW-DF3-opt2", "starting_structure": "a measured one from the Crystallography Open Database", "before_relaxation": {"space_group": "Pnma", "cell": {"a": 10.174, "b": 11.653, "c": 14.362}, "sites": [["Cs", "4c", 0.0948, 0.25, 0.0506], ["Cs", "8d", 0.0524, 0.5103, 0.3217], ["Cu", "4c", 0.2125, 0.25, 0.4527], ["Cu", "4c", 0.2409, 0.25, 0.6299], ["I", "4c", 0.1574, 0.25, 0.7931], ["I", "4c", 0.3012, 0.25, 0.2837], ["I", "4c", 0.4682, 0.25, 0.0108], ["I", "8d", 0.1918, 0.5609, 0.0516]]}}, "values": {"volume_Å3_per_atom": 40.92, "density_g_per_cm3": 4.71, "formation_energy_eV_per_atom": -1.03, "band_gap_eV": 2.43, "least_direct_gap_eV": 2.43, "magnetic_order": "none"}, "measured": ["Measured at an unlisted temperature: a = 10.174 Å, b = 11.653 Å and c = 14.362 Å (Jiang et al., RSC Advances, 2023; COD 7246300). The relaxed volume is 3.9% smaller. In the measured cell, the relaxed fractional coordinates put every atom within 0.09 Å of its measured place."], "notes_on_the_results": {"notes": ["Relaxed Cs₃Cu₂I₅: space group Pnma, 40 atoms in the primitive cell, 40.92 Å³ per atom, 4.71 g/cm³", "Neighbours: Cs1 has 8 I at 3.68 to 3.89 Å and 1 Cu at 3.78 Å [CsI₈ triangular dodecahedron]. Cs2 has 9 I at 3.84 to 4.21 Å and 2 Cu at 3.87 and 4.10 Å. Cu1 has 1 Cu at 2.48 Å and 4 I (1 at 2.56, 1 at 2.58 and 2 at 2.79 Å) [CuI₄ tetrahedron, angles 104 to 122°]. Cu2 has 1 Cu at 2.48 Å and 4 I (1 at 2.51, 2 at 2.57 and 1 at 3.42 Å) [CuI₄, with angles of 88, 106, 119 and 120°]. I1 has 1 Cu at 2.51 Å and 5 Cs (1 at 3.68, 2 at 3.85 and 2 at 4.02 Å). I2 has 1 Cu at 2.56 Å and 6 Cs at 3.75 to 4.21 Å. I3 has 2 Cu at 2.58 and 3.42 Å (46° apart) and 5 Cs (1 at 3.80, 2 at 3.84 and 2 at 3.93 Å). I4 has 2 Cu at 2.57 and 2.79 Å (55° apart) and 5 Cs at 3.70 to 4.17 Å.", "Formation energy: −1.030 eV per atom, from bcc Cs (space group Im-3m), fcc Cu (space group Fm-3m) and solid I₂ (space group Cmce).", "Magnetism: no moments survive from a start with parallel spins.", "Band gap (vdW-DF3-opt2): 2.43 eV, direct, at Γ. Spin–orbit coupling, which is left out, may narrow this gap. In our tests on 207 iodides, pooled over methods from PBE and r²SCAN to hybrids and G₀W₀, it took 0.2 eV off the gap in the median, and up to 0.5."]}, "run_times": {"this_calculation": ["The learned potential PET-MAD, first guess at the structure, which DFT may not use (40 atoms): 18 s on 4 vCPUs (AMD EPYC).", "VASP, vdW-DF3-opt2 single point (40 atoms, 4 k-points, spin-polarised, light settings): 6.0 min on 32 vCPUs (AMD EPYC).", "The learned potential PET-OMat, finite-difference Hessian to precondition DFT's relaxation, 2 runs (40 atoms): 12 s each on 4 vCPUs (Intel Xeon).", "VASP, vdW-DF3-opt2 relaxation, 2 runs (40 atoms): 26 min (3×3×3 k-mesh, 4 steps) and 37 min (4 k-points, 8 steps) on 32 vCPUs (AMD EPYC).", "VASP, vdW-DF3-opt2 single point with band energies (40 atoms, 8 k-points, bands at 47 k-points): 28 min on 32 vCPUs (AMD EPYC).", "Together these used 52 vCPU-hours."]}}